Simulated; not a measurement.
{"series": "A free film of a compound in the phase monoclinic (P2₁/c) with (001) faces, 6 layers of cations thick, in a 2×1 cell, at its crystal's own lattice, bare, doped with 1 × (1 Y for the host's cation and 1 interstitial H) in the cell", "what_changes": "the compound", "about": "These values are gathered from the members' own records, and the series may have further members that aren't given here. A pair of members is compared in the methods that have both. The methods disagree on it if two put it in opposite orders, each by more than any stated margin, and it's otherwise too close to tell if one is within that margin. Signs are counted likewise. A percentage is null where the mean size is within the margin. Agreement between methods doesn't show that they're right.", "quantities": [{"quantity": "the segregation energy from the second to the top layer, in eV for each atom of the first-named dopant", "methods_and_checks": ["Single points, in VASP unless another code is named, on r²SCAN+rVV10 structures that the learned potential PET-MAD searched, at 0 K with static nuclei. One-shot HSE06 is HSE06's energy and levels on r²SCAN+rVV10's orbitals, without self-consistency. Each member is in the lowest form that was found to keep its phase and its dopants' depth, and their sites in those needn't be alike. r²SCAN+rVV10's segregation energies, against 4 estimated from annealed surfaces (Y in ZrO2 and Al2O3, Ca in MgO and Mg in Al2O3): 143% off on average (our mark is 50%), and 3 are too large in size; 4 of 4 have the right sign. This missed our marks. Their trends across dopants, and the solution energies, are unchecked. A search with twice the effort, from another seed, found a lower form, by over 0.05 eV a cell, in 3 of 35 of the dopants' depths that keep their phase. The largest gain was 1.05 eV a cell, or 70% of their mean solution energy."], "members": [{"member": "HfO2", "note": "Its record lists doubts.", "r²SCAN+rVV10": -1.149, "r²SCAN": -1.129, "PBEsol": -0.976, "LDA": -1.008, "one-shot HSE06": -1.082}, {"member": "ZrO2", "note": "Its record lists doubts.", "r²SCAN+rVV10": -0.709, "r²SCAN": -0.726, "PBEsol": -0.638, "LDA": -0.615, "one-shot HSE06": -0.778}, {"member": "Hf0.5Zr0.5O2", "note": "Its record lists doubts.", "r²SCAN+rVV10": -0.897, "r²SCAN": -0.901, "PBEsol": -0.791, "LDA": -0.757, "one-shot HSE06": -0.908}], "agreement": {"margin": 0.03, "all methods": {"on_each_member's_sign": {"agree": 3, "disagree": 0}, "on_each_pair's_order": {"agree": 3, "disagree": 0}}, "r²SCAN against r²SCAN+rVV10": {"on_each_member's_sign": {"agree": 3, "disagree": 0}, "on_each_pair's_order": {"agree": 3, "disagree": 0}, "mean_difference": -0.000333, "mean_absolute_difference_as_percent_of_the_mean_size": 1.5, "mean_absolute_difference_in_changes_between_members_as_percent_of_their_mean_size": 8.4}, "PBEsol against r²SCAN+rVV10": {"on_each_member's_sign": {"agree": 3, "disagree": 0}, "on_each_pair's_order": {"agree": 3, "disagree": 0}, "mean_difference": 0.117, "mean_absolute_difference_as_percent_of_the_mean_size": 12.7, "mean_absolute_difference_in_changes_between_members_as_percent_of_their_mean_size": 23.2}, "LDA against r²SCAN+rVV10": {"on_each_member's_sign": {"agree": 3, "disagree": 0}, "on_each_pair's_order": {"agree": 3, "disagree": 0}, "mean_difference": 0.125, "mean_absolute_difference_as_percent_of_the_mean_size": 13.6, "mean_absolute_difference_in_changes_between_members_as_percent_of_their_mean_size": 10.7}, "one-shot HSE06 against r²SCAN+rVV10": {"on_each_member's_sign": {"agree": 3, "disagree": 0}, "on_each_pair's_order": {"agree": 3, "disagree": 0}, "mean_difference": -0.00433, "mean_absolute_difference_as_percent_of_the_mean_size": 5.3, "mean_absolute_difference_in_changes_between_members_as_percent_of_their_mean_size": 30.9}}}, {"quantity": "the solution energy in the top layer, against the dopants' and the host's own compounds and free H2O at 0 K, in eV for each atom of the first-named dopant", "methods_and_checks": ["Single points, in VASP unless another code is named, on r²SCAN+rVV10 structures that the learned potential PET-MAD searched, at 0 K with static nuclei. One-shot HSE06 is HSE06's energy and levels on r²SCAN+rVV10's orbitals, without self-consistency. Each member is in the lowest form that was found to keep its phase and its dopants' depth, and their sites in those needn't be alike. r²SCAN+rVV10's segregation energies, against 4 estimated from annealed surfaces (Y in ZrO2 and Al2O3, Ca in MgO and Mg in Al2O3): 143% off on average (our mark is 50%), and 3 are too large in size; 4 of 4 have the right sign. This missed our marks. Their trends across dopants, and the solution energies, are unchecked. A search with twice the effort, from another seed, found a lower form, by over 0.05 eV a cell, in 3 of 35 of the dopants' depths that keep their phase. The largest gain was 1.05 eV a cell, or 70% of their mean solution energy."], "members": [{"member": "HfO2", "note": "Its record lists doubts.", "r²SCAN+rVV10": -1.836, "r²SCAN": -1.685, "PBEsol": -1.638, "LDA": -1.983, "one-shot HSE06": -1.576}, {"member": "ZrO2", "note": "Its record lists doubts.", "r²SCAN+rVV10": -1.513, "r²SCAN": -1.392, "PBEsol": -1.324, "LDA": -1.618, "one-shot HSE06": -1.331}, {"member": "Hf0.5Zr0.5O2", "note": "Its record lists doubts.", "r²SCAN+rVV10": -1.739, "r²SCAN": -1.591, "PBEsol": -1.625, "LDA": -1.958, "one-shot HSE06": -1.56}], "agreement": {"margin": 0.03, "all methods": {"on_each_member's_sign": {"agree": 3, "disagree": 0}, "on_each_pair's_order": {"agree": 2, "disagree": 0, "too_close_to_tell": 1}}, "r²SCAN against r²SCAN+rVV10": {"on_each_member's_sign": {"agree": 3, "disagree": 0}, "on_each_pair's_order": {"agree": 3, "disagree": 0}, "mean_difference": 0.14, "mean_absolute_difference_as_percent_of_the_mean_size": 8.3, "mean_absolute_difference_in_changes_between_members_as_percent_of_their_mean_size": 9.3}, "PBEsol against r²SCAN+rVV10": {"on_each_member's_sign": {"agree": 3, "disagree": 0}, "on_each_pair's_order": {"agree": 2, "disagree": 0, "too_close_to_tell": 1}, "mean_difference": 0.167, "mean_absolute_difference_as_percent_of_the_mean_size": 9.8, "mean_absolute_difference_in_changes_between_members_as_percent_of_their_mean_size": 26.0}, "LDA against r²SCAN+rVV10": {"on_each_member's_sign": {"agree": 3, "disagree": 0}, "on_each_pair's_order": {"agree": 2, "disagree": 0, "too_close_to_tell": 1}, "mean_difference": -0.157, "mean_absolute_difference_as_percent_of_the_mean_size": 9.3, "mean_absolute_difference_in_changes_between_members_as_percent_of_their_mean_size": 35.3}, "one-shot HSE06 against r²SCAN+rVV10": {"on_each_member's_sign": {"agree": 3, "disagree": 0}, "on_each_pair's_order": {"agree": 2, "disagree": 0, "too_close_to_tell": 1}, "mean_difference": 0.207, "mean_absolute_difference_as_percent_of_the_mean_size": 12.2, "mean_absolute_difference_in_changes_between_members_as_percent_of_their_mean_size": 25.1}}}, {"quantity": "the segregation energy from the middle to the top layer, in eV for each atom of the first-named dopant", "methods_and_checks": ["Single points, in VASP unless another code is named, on r²SCAN+rVV10 structures that the learned potential PET-MAD searched, at 0 K with static nuclei. One-shot HSE06 is HSE06's energy and levels on r²SCAN+rVV10's orbitals, without self-consistency. Each member is in the lowest form that was found to keep its phase and its dopants' depth, and their sites in those needn't be alike. r²SCAN+rVV10's segregation energies, against 4 estimated from annealed surfaces (Y in ZrO2 and Al2O3, Ca in MgO and Mg in Al2O3): 143% off on average (our mark is 50%), and 3 are too large in size; 4 of 4 have the right sign. This missed our marks. Their trends across dopants, and the solution energies, are unchecked. A search with twice the effort, from another seed, found a lower form, by over 0.05 eV a cell, in 3 of 35 of the dopants' depths that keep their phase. The largest gain was 1.05 eV a cell, or 70% of their mean solution energy."], "members": [{"member": "ZrO2", "note": "Its record lists doubts.", "r²SCAN+rVV10": -1.37, "r²SCAN": -1.411, "PBEsol": -1.301, "LDA": -1.258, "one-shot HSE06": -1.514}, {"member": "Hf0.5Zr0.5O2", "note": "Its record lists doubts.", "r²SCAN+rVV10": -1.704, "r²SCAN": -1.673, "PBEsol": -1.642, "LDA": -1.67, "one-shot HSE06": -1.749}], "agreement": {"margin": 0.03, "all methods": {"on_each_member's_sign": {"agree": 2, "disagree": 0}, "on_each_pair's_order": {"agree": 1, "disagree": 0}}, "r²SCAN against r²SCAN+rVV10": {"on_each_member's_sign": {"agree": 2, "disagree": 0}, "on_each_pair's_order": {"agree": 1, "disagree": 0}, "mean_difference": -0.005, "mean_absolute_difference_as_percent_of_the_mean_size": 2.3, "mean_absolute_difference_in_changes_between_members_as_percent_of_their_mean_size": 21.6}, "PBEsol against r²SCAN+rVV10": {"on_each_member's_sign": {"agree": 2, "disagree": 0}, "on_each_pair's_order": {"agree": 1, "disagree": 0}, "mean_difference": 0.0655, "mean_absolute_difference_as_percent_of_the_mean_size": 4.3, "mean_absolute_difference_in_changes_between_members_as_percent_of_their_mean_size": 2.1}, "LDA against r²SCAN+rVV10": {"on_each_member's_sign": {"agree": 2, "disagree": 0}, "on_each_pair's_order": {"agree": 1, "disagree": 0}, "mean_difference": 0.073, "mean_absolute_difference_as_percent_of_the_mean_size": 4.7, "mean_absolute_difference_in_changes_between_members_as_percent_of_their_mean_size": 23.4}, "one-shot HSE06 against r²SCAN+rVV10": {"on_each_member's_sign": {"agree": 2, "disagree": 0}, "on_each_pair's_order": {"agree": 1, "disagree": 0}, "mean_difference": -0.0945, "mean_absolute_difference_as_percent_of_the_mean_size": 6.1, "mean_absolute_difference_in_changes_between_members_as_percent_of_their_mean_size": 29.6}}}, {"quantity": "the segregation energy from the middle to the second layer, in eV for each atom of the first-named dopant", "methods_and_checks": ["Single points, in VASP unless another code is named, on r²SCAN+rVV10 structures that the learned potential PET-MAD searched, at 0 K with static nuclei. One-shot HSE06 is HSE06's energy and levels on r²SCAN+rVV10's orbitals, without self-consistency. Each member is in the lowest form that was found to keep its phase and its dopants' depth, and their sites in those needn't be alike. r²SCAN+rVV10's segregation energies, against 4 estimated from annealed surfaces (Y in ZrO2 and Al2O3, Ca in MgO and Mg in Al2O3): 143% off on average (our mark is 50%), and 3 are too large in size; 4 of 4 have the right sign. This missed our marks. Their trends across dopants, and the solution energies, are unchecked. A search with twice the effort, from another seed, found a lower form, by over 0.05 eV a cell, in 3 of 35 of the dopants' depths that keep their phase. The largest gain was 1.05 eV a cell, or 70% of their mean solution energy."], "members": [{"member": "ZrO2", "note": "Its record lists doubts.", "r²SCAN+rVV10": -0.661, "r²SCAN": -0.685, "PBEsol": -0.664, "LDA": -0.642, "one-shot HSE06": -0.736}, {"member": "Hf0.5Zr0.5O2", "note": "Its record lists doubts.", "r²SCAN+rVV10": -0.807, "r²SCAN": -0.772, "PBEsol": -0.851, "LDA": -0.914, "one-shot HSE06": -0.84}], "agreement": {"margin": 0.03, "all methods": {"on_each_member's_sign": {"agree": 2, "disagree": 0}, "on_each_pair's_order": {"agree": 1, "disagree": 0}}, "r²SCAN against r²SCAN+rVV10": {"on_each_member's_sign": {"agree": 2, "disagree": 0}, "on_each_pair's_order": {"agree": 1, "disagree": 0}, "mean_difference": 0.0055, "mean_absolute_difference_as_percent_of_the_mean_size": 4.0, "mean_absolute_difference_in_changes_between_members_as_percent_of_their_mean_size": 40.4}, "PBEsol against r²SCAN+rVV10": {"on_each_member's_sign": {"agree": 2, "disagree": 0}, "on_each_pair's_order": {"agree": 1, "disagree": 0}, "mean_difference": -0.0235, "mean_absolute_difference_as_percent_of_the_mean_size": 3.2, "mean_absolute_difference_in_changes_between_members_as_percent_of_their_mean_size": 28.1}, "LDA against r²SCAN+rVV10": {"on_each_member's_sign": {"agree": 2, "disagree": 0}, "on_each_pair's_order": {"agree": 1, "disagree": 0}, "mean_difference": -0.044, "mean_absolute_difference_as_percent_of_the_mean_size": 8.6, "mean_absolute_difference_in_changes_between_members_as_percent_of_their_mean_size": 86.3}, "one-shot HSE06 against r²SCAN+rVV10": {"on_each_member's_sign": {"agree": 2, "disagree": 0}, "on_each_pair's_order": {"agree": 1, "disagree": 0}, "mean_difference": -0.054, "mean_absolute_difference_as_percent_of_the_mean_size": 7.4, "mean_absolute_difference_in_changes_between_members_as_percent_of_their_mean_size": 28.8}}}, {"quantity": "the solution energy in the middle, against the dopants' and the host's own compounds and free H2O at 0 K, in eV for each atom of the first-named dopant", "methods_and_checks": ["Single points, in VASP unless another code is named, on r²SCAN+rVV10 structures that the learned potential PET-MAD searched, at 0 K with static nuclei. One-shot HSE06 is HSE06's energy and levels on r²SCAN+rVV10's orbitals, without self-consistency. Each member is in the lowest form that was found to keep its phase and its dopants' depth, and their sites in those needn't be alike. r²SCAN+rVV10's segregation energies, against 4 estimated from annealed surfaces (Y in ZrO2 and Al2O3, Ca in MgO and Mg in Al2O3): 143% off on average (our mark is 50%), and 3 are too large in size; 4 of 4 have the right sign. This missed our marks. Their trends across dopants, and the solution energies, are unchecked. A search with twice the effort, from another seed, found a lower form, by over 0.05 eV a cell, in 3 of 35 of the dopants' depths that keep their phase. The largest gain was 1.05 eV a cell, or 70% of their mean solution energy."], "members": [{"member": "ZrO2", "note": "Its record lists doubts.", "r²SCAN+rVV10": -0.143, "r²SCAN": 0.02, "PBEsol": -0.022, "LDA": -0.36, "one-shot HSE06": 0.183}, {"member": "Hf0.5Zr0.5O2", "note": "Its record lists doubts.", "r²SCAN+rVV10": -0.035, "r²SCAN": 0.082, "PBEsol": 0.017, "LDA": -0.288, "one-shot HSE06": 0.188}], "agreement": {"margin": 0.03, "all methods": {"on_each_member's_sign": {"agree": 0, "disagree": 2}, "on_each_pair's_order": {"agree": 0, "disagree": 0, "too_close_to_tell": 1}}, "r²SCAN against r²SCAN+rVV10": {"on_each_member's_sign": {"agree": 0, "disagree": 1, "too_close_to_tell": 1}, "on_each_pair's_order": {"agree": 1, "disagree": 0}, "mean_difference": 0.14, "mean_absolute_difference_as_percent_of_the_mean_size": 157.3, "mean_absolute_difference_in_changes_between_members_as_percent_of_their_mean_size": 42.6}, "PBEsol against r²SCAN+rVV10": {"on_each_member's_sign": {"agree": 0, "disagree": 0, "too_close_to_tell": 2}, "on_each_pair's_order": {"agree": 1, "disagree": 0}, "mean_difference": 0.0865, "mean_absolute_difference_as_percent_of_the_mean_size": 97.2, "mean_absolute_difference_in_changes_between_members_as_percent_of_their_mean_size": 63.9}, "LDA against r²SCAN+rVV10": {"on_each_member's_sign": {"agree": 2, "disagree": 0}, "on_each_pair's_order": {"agree": 1, "disagree": 0}, "mean_difference": -0.235, "mean_absolute_difference_as_percent_of_the_mean_size": 264.0, "mean_absolute_difference_in_changes_between_members_as_percent_of_their_mean_size": 33.3}, "one-shot HSE06 against r²SCAN+rVV10": {"on_each_member's_sign": {"agree": 0, "disagree": 2}, "on_each_pair's_order": {"agree": 0, "disagree": 0, "too_close_to_tell": 1}, "mean_difference": 0.274, "mean_absolute_difference_as_percent_of_the_mean_size": 308.4, "mean_absolute_difference_in_changes_between_members_as_percent_of_their_mean_size": 95.4}}}]}